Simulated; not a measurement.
{"formula": "RbTlHfBr6", "space_group": "P-31c", "property": "Bader charges", "method": {"name": "r²SCAN+rVV10, with Bader's analysis of the density", "program": "our DFT code", "known_error": "In our tests on over 100 crystals, our DFT code's and VASP's mean charges of an element differed by 0.01 e in the median, and by about 0.3 e at most, in perchlorates, where our DFT code's match a calculation with all the electrons."}, "notes": ["A Bader charge is not an oxidation state: in a salt it's usually smaller, and in an alloy it also counts how the atoms share the space.", "Our own script averages the atoms' charges, and gives any maximum of the density on a bond between two like atoms of a non-metal or metalloid to those atoms.", "The values leave out spin–orbit coupling.", "The remaining notes are on the crystal's structure and ground state.", "The gap of a halide in r²SCAN+rVV10 is typically 25 to 35% too narrow, by our tests.", "With spin–orbit coupling a gap in r²SCAN+rVV10 is usually too narrow, so it needn't be nearer the real one than the gap without."], "values": {"mean_charges_e": {"Rb": 0.86, "Tl": 0.72, "Hf": 2.33, "Br": -0.65}, "mean_basin_volumes_Å3": {"Rb": 29.3, "Tl": 34.1, "Hf": 12.5, "Br": 41.0}}, "structure": {"cell": {"a": 7.946, "c": 12.409}, "sites": [["Rb", "2b", 0, 0, 0], ["Tl", "2c", "1/3", "2/3", 0.25], ["Hf", "2d", "2/3", "1/3", 0.25], ["Br", "12i", 0.0628, 0.4011, 0.6281]], "relaxed_in": "r²SCAN+rVV10", "starting_structure": "a calculated one from the Alexandria database"}, "ground_state": {"method": "r²SCAN+rVV10", "program": "our DFT code", "energy_above_hull_meV_per_atom": 76, "magnetic_order": "none"}, "notes_on_the_results": {"notes": ["The basins leave out 5% of the cell, where the density is under 0.001 electrons per bohr³."]}, "run_times": {"this_property": ["Our DFT code, r²SCAN+rVV10 single point with Bader charges (18 atoms, 75 k-points): 16 s on 16 vCPUs (Intel Xeon)."]}}